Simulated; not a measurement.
{"formula": "Ba2TiSnO6", "space_group": "Fm-3m", "property": "point defect", "of": {"defect": "Al on Ti's site"}, "method": {"name": "HSE06 supercell at one k-point, with the atoms held where r²SCAN left them after a search in PBEsol, and corrected for its size", "program": "VASP 6.6.1, with our DFT code for the band gap and the permittivities, and pydefect 0.10.1 for the correction"}, "notes": ["This Al has no valence electron left to give once the defect's charge is −1, so at +1 the further holes are on the host's atoms. Only the nearest neighbours are listed, so longer bonds may be left out.", "In such a compound of Ti, HSE06's gap may be too wide as well as too narrow, and the levels' depths err with it.", "The remaining notes are on the crystal's structure and ground state.", "In a wide-gap oxide of Ti, V, Nb, Ta, Mo or W, the gap in r²SCAN is typically 0 to 15% below the measured edge of absorption, by our tests."], "caution": "Some of these results are doubtful; see the notes after them.", "values": {"host_band_gap_eV": 4.48, "stable_charges": null, "transition_levels": [{"charges": "+2/+1", "above_valence_band_eV": null, "below_conduction_band_eV": null}, {"charges": "+1/-1", "above_valence_band_eV": null, "below_conduction_band_eV": null}]}, "structure": {"cell": {"a": 8.124}, "sites": [["Ba", "8c", 0.25, 0.25, 0.25], ["Ti", "4a", 0, 0, 0], ["Sn", "4b", 0.5, 0.5, 0.5], ["O", "24e", 0.2441, 0, 0]], "relaxed_in": "r²SCAN", "starting_structure": "a calculated one from the Alexandria database"}, "ground_state": {"method": "r²SCAN", "program": "our DFT code", "energy_above_hull_meV_per_atom": 0, "magnetic_order": "none"}, "notes_on_the_results": {"notes": ["Charges from +3 to −1 were calculated, in a supercell of 60 atoms whose images lie 9.9 Å apart. There, at one mean-value k-point, away from Γ, VASP relaxed 16 defect structures with PBEsol, and then, with r²SCAN, the best at each charge that the defect held. A relaxation stops, often at its first step in the second functional, once it is predicted to gain under 4 meV more in the first or 8 meV in the second, and that gain is counted. One that runs out of steps may have up to 50 meV left. The size correction (after Kumagai and Oba) uses a static permittivity of 30.", "VASP then ran HSE06 on five of the defect's structures and on the perfect cell, with the atoms held. Those are the states that were stable in r²SCAN or might become so, and the hybrid hasn't tested any other charge. The valence-band top is the perfect cell's highest level, moved by r²SCAN's step from its k-point to the true top, and the gap of 4.5 eV is HSE06's by our DFT code. These values leave out spin–orbit coupling, which hardly changes the ground state's gap.", "The study in r²SCAN has these doubts. The energy at a charge of +2 turns on whether one of its orbitals shifts with a band edge from r²SCAN to HSE06, so neither that nor its levels are settled. The closed shell at a charge of +1 came out unstable beside a stable open one, from whose structure it wasn't started. So a lower form or spin of it may have been missed, and its energy and levels aren't settled. Whether a charge more positive than +1 is stable isn't known, since that turns on an energy that this method can't give. The hybrid ran only on its structures, so a level beside a charge of +1 isn't settled here either.", "As the Fermi level rises through the gap, the defect's charge seems to go from +2 to +1, then −1. (+2/+1) isn't settled, and came out 0.07 eV above the valence-band top and 4.42 eV below the conduction-band bottom. (+1/−1) isn't settled, and came out 0.58 eV above the valence-band top and 3.91 eV below the conduction-band bottom. It takes more than one electron at once, but there the charge 0 lies 0.10 eV higher, so near that a negative U isn't shown.", "Counting from the valence-band top, the study from r²SCAN's energies, in the same gap, has (+2/0) at 0.36 eV; (0/−1) at 0.85 eV. Not all of that study's levels are settled.", "At a charge of −1, it has 6 O at 1.98 Å, where Ti had 6 O at 1.98 Å. At a charge of +1, it has 6 O at 1.81 to 2.02 Å, where Ti had 6 O at 1.98 Å, and lies 0.3 Å off the site, and two O have formed a bond of 1.57 Å. At a charge of +2, with one unpaired electron and 35% of the atoms' spin on one O, it has 6 O at 1.79 to 1.99 Å, where Ti had 6 O at 1.98 Å, and lies 0.3 Å off the site, and two O have formed a bond of 1.53 Å.", "At a charge of +2, HSE06 leaves a force of 1.1 eV/Å, net of any in the perfect cell, on an atom, so that state might gain up to some tenths of an eV by relaxing.", "That near the valence-band top, and at so high a charge, (+2/+1) may not lie in the gap at all, given the error of the correction for the cell's size."], "on_the_method": {"known_error": "Only two deep acceptors' levels were checked, which were 0.06 and 0.13 eV deeper than measured."}}, "run_times": {"this_property": ["Our DFT code, HSE06 single point (10 atoms, 4×4×4 k-mesh): 8 s on 16 vCPUs (AMD EPYC).", "Our DFT code, r²SCAN single point with band energies (10 atoms, 5×5×5 k-mesh, bands at 4 k-points): 8 s on 4 vCPUs (Intel Xeon).", "Our DFT code, r²SCAN DFPT Γ-point phonons, permittivity and Born charges with their ground state (10 atoms, 4×4×4 k-mesh, further k-points of its own for the field's response): 24 s on 4 vCPUs (AMD EPYC).", "pydefect, finite-size charge corrections, 26 runs: 1 to 3 s each on 4 vCPUs (AMD EPYC), summing to 46 s.", "Its runs, timed or not, include those on the perfect crystal, and the semilocal search for the defect's structures."]}}